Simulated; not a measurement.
{"formula": "Zn3Fe2Al4O12", "space_group": "C2/m", "property": "Bader charges", "method": {"name": "r²SCAN+U (U = 2.5 eV on Fe), with Bader's analysis of the density", "program": "our DFT code", "known_error": "In our tests on over 100 crystals, our DFT code's and VASP's mean charges of an element differed by 0.01 e in the median, and by about 0.3 e at most, in perchlorates, where our DFT code's match a calculation with all the electrons."}, "notes": ["Sites are numbered by element in the order of the structure's list, and are given only where an element's atoms differ by 0.05 e or more.", "A Bader charge is not an oxidation state: in a salt it's usually smaller, and in an alloy it also counts how the atoms share the space.", "Our own script averages the atoms' charges, and gives any maximum of the density on a bond between two like atoms of a non-metal or metalloid to those atoms.", "The remaining notes are on the crystal's structure and ground state.", "In our tests on oxides, the gap in r²SCAN with a U missed measured ones by 0.5 eV on average, and was about as often too wide as too narrow.", "r²SCAN+U can choose the wrong magnetic order, or give one to a crystal that really has none."], "values": {"mean_charges_e": {"Zn": 1.34, "Fe": 1.92, "Al": 2.58, "O": -1.52}, "charges_of_unlike_sites_e": {"O1": -1.51, "O2": -1.61, "O3": -1.61, "O4": -1.52, "O5": -1.52, "O6": -1.51, "O7": -1.41, "O8": -1.52, "O9": -1.52}, "mean_basin_volumes_Å3": {"Zn": 10.4, "Fe": 7.4, "Al": 3.2, "O": 12.4}}, "structure": {"cell": {"a": 19.255, "b": 5.76, "c": 8.216, "beta": 114.58}, "sites": [["Zn", "4i", 0.0836, 0, 0.7118], ["Zn", "4i", 0.2488, 0, 0.6243], ["Zn", "4i", 0.4162, 0, 0.0407], ["Fe", "2a", 0, 0, 0], ["Fe", "2d", 0, 0.5, 0.5], ["Fe", "4i", 0.332, 0, 0.3339], ["Al", "4e", 0.25, 0.25, 0], ["Al", "4i", 0.1668, 0, 0.1647], ["Al", "8j", 0.0849, 0.2492, 0.3316], ["O", "4i", 0.0119, 0, 0.2554], ["O", "4i", 0.1586, 0, 0.3911], ["O", "4i", 0.1761, 0, 0.9394], ["O", "4i", 0.3223, 0, 0.0795], ["O", "4i", 0.3436, 0, 0.5896], ["O", "4i", 0.4887, 0, 0.736], ["O", "8j", 0.0843, 0.2637, 0.5631], ["O", "8j", 0.0875, 0.2257, 0.1024], ["O", "8j", 0.2458, 0.2279, 0.2278]], "relaxed_in": "r²SCAN+U (U = 2.5 eV on Fe)", "starting_structure": "a guess, made by putting other elements into another crystal's structure, and relaxing or resizing it with learned potentials"}, "ground_state": {"method": "r²SCAN+U", "program": "our DFT code", "energy_above_hull_meV_per_atom": 11, "magnetic_order": "antiferromagnetic"}, "run_times": {"this_property": ["Our DFT code, r²SCAN+U single point with Bader charges (84 atoms, 64 k-points, spin-polarised): 9.2 min on 16 vCPUs (AMD EPYC)."]}}